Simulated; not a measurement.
{"formula": "WMnNi6", "space_group": "P4/mmm", "property": "altermagnetism and spin splitting", "method": {"name": "r²SCAN", "program": "dft", "known_error": "Its classing of a given order agreed with a second analysis for all 137 antiferromagnets in our tests, so it is as sure as the calculated order and structure."}, "notes": ["The values leave out spin–orbit coupling.", "The remaining notes are on the crystal's structure and ground state.", "r²SCAN can give a metal moments that are too large, or that the real one lacks, and can choose the wrong order."], "values": {"is_altermagnet": false, "largest_spin_moment_within_a_sphere_μB": 3.81}, "structure": {"cell": {"a": 3.584, "c": 7.126}, "sites": [["W", "1a", 0, 0, 0], ["Mn", "1b", 0, 0, 0.5], ["Ni", "1c", 0.5, 0.5, 0], ["Ni", "1d", 0.5, 0.5, 0.5], ["Ni", "4i", 0, 0.5, 0.2461]], "relaxed_in": "r²SCAN", "starting_structure": "a calculated one from the Alexandria database"}, "ground_state": {"method": "r²SCAN", "program": "dft", "energy_above_hull_meV_per_atom": 26, "magnetic_order": "antiferromagnetic"}, "notes_on_the_results": {"notes": ["In the calculated order, spins are parallel out to 5.07 Å, and opposed in all of the Mn–Mn pairs at 7.13 Å and in none at 7.17 Å. The real crystal's pattern can be another.", "It isn't an altermagnet, since a translation takes one spin's atoms to the other's, which makes the two spins' bands the same at every k-point. None of the orders that were searched is one."]}}